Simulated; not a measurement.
{"formula": "Ce3In", "space_group": "Pm-3m", "property": "dilute substitutional solute", "of": {"solute": "Nb"}, "method": {"name": "r²SCAN supercell, relaxed in a fixed cell and corrected for its strain", "program": "dft", "known_error": "In pure non-magnetic metals, plain r²SCAN missed 22 measured heats of solution by 0.13 eV on average and up to 0.5, 32 changes of volume by 0.6 Å³ and up to 3.8, with transition metals' the worst, and 18 bindings with a vacancy by 0.07 eV and up to 0.2, and all three heats at saturation were 0.3 to 0.7 eV too high; no compound was checked; no magnet was checked in this functional."}, "notes": ["One atom of Nb took the place of one of Ce or In in a ferromagnetic supercell of 48 atoms that repeats every 12.0 Å, and the atoms were relaxed in the fixed cell. Each of two unlike sites was calculated.", "The remaining notes are on the crystal's structure and ground state.", "r²SCAN leaves the 4f electron of trivalent Ce at the Fermi level, which can make an insulator a metal. A partly filled 4f shell has several states in r²SCAN, and a calculation can end in one that is up to 0.1 eV per atom above the lowest.", "r²SCAN can give a metal moments that are too large, or that the real one lacks, and can choose the wrong order."], "caution": "Some of these results are doubtful; see the notes after them.", "values": {"replaces": "Ce", "heat_of_solution_from_its_element_eV": 1.09, "chemical_potential_of_the_replaced_atom_for_that_heat_from_its_element_eV": -0.15, "heat_of_solution_at_saturation_eV": 1.09, "change_of_volume_Å3_per_solute_atom": -32.3, "solute_moment_μB": -1.2}, "structure": {"cell": {"a": 4.897}, "sites": [["Ce", "3c", 0, 0.5, 0.5], ["In", "1a", 0, 0, 0]], "relaxed_in": "r²SCAN", "starting_structure": "a calculated one from the Materials Project"}, "ground_state": {"method": "r²SCAN", "program": "dft", "energy_above_hull_meV_per_atom": 0, "magnetic_order": "ferromagnetic"}, "notes_on_the_results": {"notes": ["Its heat of solution on Ce is 1.09 eV, counted from bcc Nb (space group Im-3m). That is for the growth of the host that favours the solute most, with a chemical potential, counted from the element at 0 K, of −0.15 eV for Ce, in equilibrium with solid Ce₂In from the Materials Project. The heat would be 1.62 eV on In, in the growth that favours each. So those differences needn't be site preferences. The Nb prefers the site of Ce to that of In by 0.98 eV where the host is grown poorest in Ce, and the site of Ce to that of In by 0.38 eV where it is poorest in In. None of the compounds of Nb that were calculated would form first in that growth, so the heat at saturation is the same. The higher the heat at saturation, the less dissolves.", "With the Nb on Ce, relaxing moves the nearest atoms: 8 Ce by 0.06 to 0.28 Å inwards; 4 In by 0.06 Å inwards. The Nb ends 0.13 Å off the site, and as nearest neighbours has 8 Ce at 3.29 Å and 4 In at 3.40 Å. By the cell's stress and the host's bulk modulus, each atom of Nb would shrink the crystal by 32.3 Å³, or 110% of a mean atom's volume. For the fixed cell's strain, 0.05 eV has been taken off its energy there. For a large misfit, larger cells changed the heats by up to 0.2 eV in our three tests, and may change them by more. One Ce lies 7.7 Å away, about as far as the supercell reaches, yet its bond to one Ce, which is 4.9 Å from the defect, goes from 3.46 to 3.31 Å. So the distortion may be that of the defect and its copies together, and a lone one's may differ. The Nb has a moment of 1.24 μB, against the host's. It changes the crystal's net moment by −4.49 μB.", "On In the Nb would change the volume by −6.7 Å³, has a moment of 1.54 μB against the host's, and has 12 Ce at 3.40 Å.", "No site between the atoms was calculated. Each cell was relaxed again after the Nb had been pushed 0.3 Å off its place, so that no symmetry could hold it. That lowered the cell's energy by 0.06 eV for the lone Nb on Ce, and the results above are for that form. A lower form may still have been missed. Zero-point motion and the entropy of vibrations are left out."]}, "run_times": {"this_property": ["Choice of a supercell: 2 s on 16 vCPUs (Intel Xeon).", "r²SCAN single point, 3 runs (4 atoms, 1,500 k-points, spin-polarised): 1.8 to 2.9 min each on 4 vCPUs, summing to 6.6 min.", "r²SCAN single point, 8 runs (48 atoms, spin-polarised): from 2.4 min (18 k-points) to 34 min (5×5×5 k-mesh) on 16 vCPUs, summing to 79 min.", "r²SCAN single point, 2 runs (48 atoms, 5×5×5 k-mesh, spin-polarised): 32 to 39 min each on 32 vCPUs (Intel Xeon).", "r²SCAN relaxation in a fixed cell, 7 runs (48 atoms, 18 k-points, spin-polarised): from 89 s (3 steps) to 34 min (6 steps) on 16 vCPUs, summing to 83 min.", "Together these used 82 vCPU-hours.", "Its runs, timed or not, include those on the perfect crystal, but not any shared ones behind its elements' energies and its competing phases."]}}